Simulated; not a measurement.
{"formula": "LiFeF4", "space_group": "C2/c", "property": "band gap", "method": {"name": "HSE06, without phonons or spin–orbit coupling", "program": "dft", "known_error": "In our tests on 44 magnetic insulators of 3d metals, HSE06 missed the measured gap, mostly an edge of absorption, by 0.7 eV on average, and was usually too wide."}, "notes": ["Whether the gap is direct is judged in the zone of the magnetic cell, which is twice as large as the crystal's primitive cell and folds its bands.", "Excitations within a partly filled d shell can absorb light far below this gap.", "The remaining notes are on the crystal's structure and ground state.", "r²SCAN+U can choose the wrong magnetic order, or give one to a crystal that really has none."], "structure": {"cell": {"a": 11.72, "b": 5.099, "c": 5.41, "beta": 91.77}, "sites": [["Li", "4e", 0, 0.5042, 0.25], ["Fe", "4c", 0.25, 0.25, 0], ["F", "8f", 0.0946, 0.3662, 0.0086], ["F", "8f", 0.2119, 0.0519, 0.7019]], "relaxed_in": "r²SCAN+U (U = 2.5 eV on Fe)", "starting_structure": "a calculated one from the Alexandria database"}, "values": {"band_gap_eV": 5.3, "gap_type": "direct", "least_direct_gap_eV": 5.3, "sizes_of_the_largest_moments_within_atomic_spheres_μB": {"Fe": 4.11}}, "ground_state": {"method": "r²SCAN+U", "program": "dft", "energy_above_hull_meV_per_atom": 15, "band_gap_eV": 3.97, "magnetic_order": "antiferromagnetic"}, "notes_on_the_results": {"notes": ["The remaining notes are on the crystal's structure and ground state.", "The crystal lies 15 meV per atom above another structure of this formula, one from our own calculations in space group Pbcn."]}, "run_times": {"this_property": ["HSE06 single point with band energies (24 atoms, 18 k-points, bands at 6 k-points, spin-polarised): 20 s on 16 vCPUs (AMD EPYC)."]}}